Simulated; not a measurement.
{"formula": "TlBr", "space_group": "Cmcm", "property": "lattice thermal conductivity", "of": {"temperature_K": 300}, "method": {"name": "the phonons' Boltzmann equation by relaxation times, with three-phonon and isotope scattering, and wave-like tunnelling between branches, on forces from r²SCAN+rVV10", "program": "The DFT code and phono3py 4.13, with our own scripts for the force constants", "known_error": "In our tests near 300 K, some in PBEsol, crystals that were too anharmonic for this method or had imaginary modes came out at 0.3 to 4 times the measured value."}, "notes": ["Wavevectors q are in the reciprocal axes of the conventional cell.", "The vibrations are calculated without spin–orbit coupling, which can shift them with such heavy atoms.", "The remaining notes are on the crystal's structure and ground state.", "A real form can lie above another if it is made at high pressure or temperature. DFT can also misrank two forms, as r²SCAN puts rutile above anatase, and hcp Co above bcc.", "Without spin–orbit coupling, the gap in r²SCAN+rVV10 of a halide of Tl or Pb is typically about 10% too narrow.", "With spin–orbit coupling a gap in r²SCAN+rVV10 is usually too narrow, so it needn't be nearer the real one than the gap without."], "caution": "Some of these results are doubtful; see the notes after them.", "values": {"conductivity_W_per_m_K": null}, "structure": {"cell": {"a": 4.31, "b": 12.223, "c": 4.963}, "sites": [["Tl", "4c", 0, 0.1081, 0.25], ["Br", "4c", 0, 0.3628, 0.25]], "relaxed_in": "r²SCAN+rVV10", "starting_structure": "a calculated one from the Materials Project"}, "ground_state": {"method": "r²SCAN+rVV10", "program": "dft", "energy_above_hull_meV_per_atom": 9, "magnetic_order": "none"}, "notes_on_the_results": {"notes": ["The conductivity isn't settled, since the fitted force constants give imaginary phonons, among them a long sound wave of 1i cm⁻¹ at q = (0, 1/7, 0) (in the Brillouin zone of Cmcm), moving the atoms mostly along a, with 72% of its kinetic energy on Tl and 28% on Br, which may be the fit's error or a real instability.", "With the imaginary modes simply left out, phono3py gives 0.68 W/(m K) at 300 K, as a mean over directions, with principal values from 0.49 to 0.87. That is by relaxation times and tunnelling, and without four-phonon scattering. It may be far off, and counts as no value. In our test in DFT, five real crystals with modes of up to 110i cm⁻¹ came out at 0.3 to 1.9 times their measured conductivities.", "A separate calculation of its harmonic spectrum, by frozen waves, found no imaginary mode at its own wavevectors.", "The remaining notes are on the crystal's structure and ground state.", "The crystal lies 9 meV per atom above another structure of this formula, a measured one (COD 9008825) in space group Pm-3m."]}, "run_times": {"this_property": ["Drawing of randomly displaced supercells: 1 s on 4 vCPUs (AMD EPYC).", "r²SCAN+rVV10 single point, 122 runs: from 5 s (16 atoms, 3 k-points) to 17 s (32 atoms, 4 k-points) on 4 vCPUs (AMD EPYC), summing to 20 min.", "r²SCAN+rVV10 single point, 10 runs: from 7 s (28 atoms, 2×2×2 k-mesh) to 10 s (32 atoms, 2×2×2 k-mesh) on 16 vCPUs (AMD EPYC), summing to 84 s.", "r²SCAN DFPT permittivity and Born charges with their ground state (4 atoms, 120 k-points, further k-points of its own for the field's response): 32 s on 4 vCPUs (AMD EPYC).", "phono3py, harmonic phonons, after a fit of force constants to given forces (4 atoms, 3,570 q-points): 10 s on 16 vCPUs (AMD EPYC).", "phono3py, phonon Boltzmann transport by relaxation times with three-phonon scattering, after a fit of force constants to given forces (4 atoms, 3,570 q-points): 3.8 min on 16 vCPUs (AMD EPYC).", "Together these used 2.8 vCPU-hours."]}}